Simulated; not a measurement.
{"formula": "Cs2NaAuF6", "space_group": "I4/mmm", "property": "band gap", "method": {"name": "HSE06, without phonons or spin–orbit coupling, but for the values that name the coupling", "program": "dft", "known_error": "In our one test on a compound with trivalent Cu, Ag or Au, the mixed-valent AgO, HSE06's gap was a few tenths of an eV narrower than the measured one, though it often overstates other metals' gaps between d levels."}, "notes": ["If this gap lies between the filled and the empty d levels of Au, excitations within that shell can absorb light far below it.", "HSE06's band edges were sought on its k-mesh, at points where the ground state's bands lie at or near their edges, and where its own levels pointed to a narrower gap. So a place that symmetry doesn't fix is usually taken from those bands, and is only rough.", "The change that spin–orbit coupling makes to the gap is from HSE06 made self-consistent with it.", "Coordinates of k are in the reciprocal axes of the conventional cell."], "values": {"band_gap_eV": 3.32, "gap_type": "indirect, but nearly direct", "valence_top_at": "near k = (0, 0, 0.29)", "conduction_bottom_at": "zone-boundary point k = (0.5, 0.5, 0.5)", "least_direct_gap_eV": 3.35, "least_direct_gap_at": "zone-boundary point k = (0.5, 0.5, 0.5)", "band_gap_with_spin_orbit_eV": 3.39, "least_direct_gap_with_spin_orbit_eV": 3.41}, "structure": {"cell": {"a": 6.056, "c": 9.967}, "sites": [["Cs", "4d", 0, 0.5, 0.25], ["Na", "2a", 0, 0, 0], ["Au", "2b", 0, 0, 0.5], ["F", "4e", 0, 0, 0.221], ["F", "8h", 0.2732, 0.2732, 0]], "relaxed_in": "r²SCAN", "starting_structure": "a calculated one from the Alexandria database"}, "ground_state": {"method": "r²SCAN", "program": "dft", "energy_above_hull_meV_per_atom": 7, "band_gap_eV": 1.78, "band_gap_with_spin_orbit_eV": 1.81, "magnetic_order": "none"}, "notes_on_the_results": {"notes": ["In hindsight, the test on AgO probably shows no error of HSE06's."]}, "run_times": {"this_property": ["HSE06 single point with band energies, 2 runs (10 atoms): 6 s (3×3×3 k-mesh, bands at 2 k-points) and 14 s (75 k-points, bands at 5 k-points) on 16 vCPUs (AMD EPYC).", "HSE06+SOC single point with band energies (10 atoms, 3×3×3 k-mesh, bands at 2 k-points): 39 s on 16 vCPUs (AMD EPYC).", "Together these used 16 vCPU-minutes."]}}